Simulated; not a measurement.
{"formula": "Ce7Pt3", "space_group": "P6_3mc", "property": "a calculation that gave no result", "of": {"calculation": "a calculation under pressure"}, "method": {"name": "a calculation under pressure, for the crystal as relaxed in r²SCAN", "program": "The DFT code for the ground state"}, "notes": ["The remaining notes are on the crystal's structure and ground state.", "r²SCAN leaves the 4f electron of trivalent Ce at the Fermi level, which can make an insulator a metal. A partly filled 4f shell has several states in r²SCAN, and a calculation can end in one that is up to 0.1 eV per atom above the lowest.", "r²SCAN can give a metal moments that are too large, or that the real one lacks, and can choose the wrong order."], "caution": "The crystal's structure or ground state is in some doubt; see the notes after the results.", "structure": {"cell": {"a": 10.162, "c": 6.37}, "sites": [["Ce", "2b", "1/3", "2/3", 0], ["Ce", "6c", 0.1277, 0.8723, 0.2089], ["Ce", "6c", 0.463, 0.537, 0.5018], ["Pt", "6c", 0.1893, 0.8107, 0.7559]], "relaxed_in": "r²SCAN", "starting_structure": "a calculated one from the Materials Project"}, "ground_state": {"method": "r²SCAN", "program": "dft", "energy_above_hull_meV_per_atom": 0, "magnetic_order": "antiferromagnetic", "kind_of_order_is_decided_in_this_method": false}, "notes_on_the_results": {"notes": ["A strained cell's calculation didn't finish.", "The remaining notes are on the crystal's structure and ground state.", "Learned potentials relaxed some other structures of this formula and put them higher, and DFT didn't calculate them, so one may still be lower.", "The magnetic order is undecided, since the lowest states are too close to rank with confidence.", "In its magnetic order, a distortion strains the crystal by up to 0.3% and shifts atoms by up to 0.05 Å, which is averaged out in the structure that is given."]}, "run_times": {"this_calculation": ["r²SCAN relaxation in a fixed cell, with its SCF unconverged, 3 runs (20 atoms, 150 k-points, spin-polarised): 38 to 58 min each on 16 vCPUs (AMD EPYC), summing to 2.3 h.", "r²SCAN relaxation in a fixed cell, out of memory, 2 runs (20 atoms, 150 k-points, spin-polarised): 5 s each on 32 vCPUs (AMD EPYC).", "Together these used 37 vCPU-hours."]}}